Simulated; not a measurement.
{"film": "amorphous In–Ga–Mg oxide (In:Ga:Mg = 1:1:1)", "defect": "a proton", "series": "Protons in whole cells of amorphous oxides, from film to film", "method": "Plane-wave PAW DFT in our DFT code, at the one k-point (¼, ¼, ¼) and at the film's own fixed lattice. r²SCAN found the structures, with the middle of a smooth cutoff at 330 eV in the searches and then at 540 eV. HSE06, DD-PBE0 and HISS are single points at those structures, at 510 eV. DD-PBE0 has 1/ε∞ = 0.3 of exact exchange, by the film's calculated ε∞, and HISS is a double range-separated hybrid. An even number of electrons was relaxed without spin, and then tested for a lower magnetic state in r²SCAN, but not in the hybrids. \"HSE06, relaxed\" has each structure converged again in HSE06. The search alone was at the k-point (½, ½, ½). A site is named by the metals about its O in the perfect film. The proton was relaxed from three starts on every O, and from more on the lower ones, with no anneal of the film. The hydride was relaxed in holes throughout the cell, and again about the lowest. A minimum or a hop wasn't kept if its atoms that move over 0.5 Å are 20 or more, and form a chain across the cell, and so join their own images. A glass can relax for good when it's disturbed. So at low or limiting minima the defect was undone and the film relaxed, and any gain of over 0.05 eV was added back there, and at each minimum that is nearer to that film than to the first. That test can miss a gain, so a low site may still owe some of its depth to one. It can also find a gain that a form hadn't taken, which puts that form too high. At −1, H was also searched throughout the cell as a hydroxyl beside two electrons that metals trap, mostly by drawing two metals together as the O between them made way, or by making room for a lone pair on any Sn, Sb or Ge. That search was at (¼, ¼, ¼), and passed over any form whose undoing left the glass itself lower. Each such form has its own correction for images. It had no hops, so how fast it arises is unknown. Hops between those minima were then tried in rounds, the likeliest to carry the flow first, by nudged elastic bands or from guessed saddles, and each saddle was converged and relaxed down both sides. It gets the lesser of their gains, and lies no lower than either. A converged elastic band also joins its own ends, at its top, and a low one that failed to was run longer, with twice the images. A band can step over a narrow saddle or a gain, or pass through a minimum or a hop that spans the cell, and so may join its ends too low. The search paired only minima whose O lie within 3.5 Å in the perfect film, and tried at most two hops between two O. But the film can shift two O together, so a last stage also allowed pairs whose O lie further apart, and any hop that was guessed to be low. It tried those that were likely to lower the way across, in up to six rounds. The long-range barrier is the top of the lowest way that was found from a site to its own periodic image, over the cell's lowest site, without the zero-point energy. The diffusivity D is that of one defect in equilibrium on the whole periodic network, as the mean of three axes. The search aims at the lowest way in any direction, so D is often that of one channel, which repeats from cell to cell. Rates are from harmonic transition-state theory with quantum modes and no thermal expansion, times Skodje and Truhlar's tunnelling factor for a parabolic barrier. A prefactor is one saddle's rate divided by exp(−barrier/kT), so it includes the zero-point energy, which the barrier leaves out. Every method's rate has r²SCAN's prefactor, in which any other mode within 15 cm⁻¹ of zero counts as 15. The modes are the whole cell's, at the search's settings. A site's share of the time includes its vibrations' free energy, and a rate from the lowest site counts only for that site's share. Only the sites and saddles that matter most were converged at 540 eV, and have their own hybrids and modes. The rest keep the search's energies, moved as those moved on average, though a hybrid can reorder them by a few tenths of an eV. A step's free energy is never taken as lower than that of either end. Where unconverged minima more than halved D in that way, the weightiest were converged too. A missed hop would make D too low, and a missed deeper site too high. A real film also has rarer and deeper sites than one cell, and other defects that trap, so fewer defects should move more slowly there. A formation energy has the Fermi level at the same method's conduction edge, with the atoms at rest, counts O from ½O₂ and H from ½H₂, and has Kumagai and Oba's correction for a charge's images, as the mean over the cell's converged structures at that charge. The level is the Fermi level at which the lowest forms that were found at the two charges tie, wherever they lie in the cell. It's counted from that edge, so one in the gap is negative. D at the edge is for the Fermi level at the conduction edge, if the proton freely becomes the cell's lowest hydride or, where that was searched, its lowest hydroxyl beside two trapped electrons, which are assumed not to move. It counts H's own three modes in each. A hydride can in fact hop, which may raise it by several decades where the (+1/−1) level is in the gap, while a lower form at −1 would lower it. A metal counts as bonded to O and to H within 2.65 and 2.45 Å for In, 2.35 and 2.2 Å for Ga and 2.65 and 2.45 Å for Mg. A bond to O is broken or made if it passes that by 0.15 Å on both sides.", "film's_making": "The film is modelled by 6 cubic and periodic cells of 154 atoms, with no surface and no hydrogen of their own. They're fully oxidised (In at +3, Ga at +3, Mg at +2), so no cation dopes them, and they have no carriers. A learned potential cooled each from a melt, at 30 K/ps from 1,900 to 700 K, at no pressure. Its cations began mixed at random, and cells so small can't show whether they would separate. r²SCAN relaxed the cells to zero pressure, though a cube keeps a shear stress, mostly of 1 to 2 GPa, and aged them: it put a vacancy (neutral, and +2) or a proton at each O, or a hydride beside each metal atom, relaxed, undid that and relaxed again, and kept forms that were over 0.04 eV lower with no O–O or metal–metal bond. A wider search can still find lower ones. A sputtered or ALD film isn't made so, and its structure may differ.", "known_errors": "The following tests are of the same methods in amorphous In–Ga–Zn oxides, and not in this film. In six cells of different compositions, r²SCAN's search went on with more starts at every O and about 70% more hops, but within its limits on which minima it pairs. That moved the barrier by at most 0.04 eV (3%), and D at 300 °C by at most 0.4 of a decade. An anneal by a learned potential, of 32 ps at up to 900 K, then led to a deeper site in two, by 0.12 and 0.18 eV (9 and 15% of the barrier, and about a decade in D), or in all six, by up to 0.5, if changes that span the cell count. In 14 cells the lowest site and the two weightiest saddles were converged again in a cell eight times as large, in r²SCAN at the lower cutoff and with no new search. The heights of 27 saddles moved by 0.12 eV (root mean square; 9% of the mean barrier), and by up to 0.3, while 1 didn't converge. None of those cells was of lowered density. Some of a site's depth in a hybrid may be a gain of the film's that r²SCAN lacks. The remaining tests were of single hops in such films. At the full cutoff and with opposite finite differences, 12 hops' r²SCAN prefactors moved by 0.08 of a decade (root mean square; 20%), but the harmonic approximation itself wasn't tested. At the same structures, 31 r²SCAN barriers differed in VASP by 0.05 eV (root mean square; 6%). Against the RPA at the same structures, 36 barriers of defects with H were on average 12% lower in r²SCAN, and 7 to 8% in HSE06 and DD-PBE0, while HISS's scattered by 12%. For 24 of bare vacancies, the root mean square difference was 5% in HSE06 and DD-PBE0, 10% in r²SCAN and 14% in HISS.", "lab_check": "Nothing that this method gives for defects in this film has been checked against measurements. Against six measured amorphous oxides with Sn or Mg, HSE06's gaps were on average 31% too narrow, and HISS's and DD-PBE0's 12 and 15% off (root mean squares). What follows is of the same method in oxides of In, Ga and Zn alone. For H⁺ in crystalline In₂O₃, HSE06's diffusivity at 450 °C was 6 times the measured one, within our bar of 30 times, but its activation energy was 44% (0.21 eV) too high, which misses our bar of 25%. In amorphous InGaZnO₄, HSE06's diffusivity (a geometric mean of eight cells) was off from four measured ones by a factor of 12 (from the logarithms' root mean square), within the bar of 30, being about 12 times too low at 100 °C and 19 times too high at 400. Its activation energy was 54% (0.44 eV) over the slope through those four, which misses the bar of 25%, and the other methods' were 46 to 68% over. The search was widened after the first comparison, in which HSE06 had a factor of 14 and 61%. The four are from one study, by way of a later paper's figure, of films rich in H whose ratio we took to be 1:1:1, and don't lie on one line: deuterium's slope up to 200 °C is 0.89 eV, and H's from 300 °C is 1.29. In crystalline ZnO, where we set no bar as measured slopes disagree, HSE06's diffusivity at 300 °C was about 85 times two measured ones, which traps may lower. Models of films' anneals and transistors' drift that were built on like calculations have missed their tests against measurements.", "cell": {"name": "cell 2", "atoms": "In22 Ga22 Mg22 O88", "side_Å": 12.33, "film's_density_g/cm³": 5.2, "defects_per_cm³": "5e+20"}, "search": "399 relaxations and 372 tried hops (12 of them in the last stage) gave 247 minima and 294 saddles that were kept. Of those, 6 sites and 15 tops were converged at 540 eV and kept, which in r²SCAN at 300 °C have 98% of the defect's time and 93% of the resistance. The main ones are given.", "lowest_sites": [{"site": "O 73 (InMg3)", "hydrogen": [{"nearest_O_Å": 0.997, "next_O_Å": 1.68, "between_those_O_Å": 2.64, "nearest_O's_metals": "Mg at 2.00 Å (5 O), In at 2.21 Å (5 O), Mg at 2.27 Å (5 O)", "Bader_charge_e": 0.6}], "film's_change": {"furthest_move": "Mg by 1.09 Å", "move_over_0.5_Å": "2 Mg, 1 In and 1 O", "bonds_broken": "1 In–O and 1 Mg–O", "bonds_made": "1 In–O and 2 Mg–O"}, "over_the_lowest_eV": {"r²SCAN": 0.0, "HSE06": 0.0, "DD-PBE0": 0.0, "HISS": 0.02, "HSE06, relaxed": 0.0}, "share_of_the_defect's_time_in_r²SCAN": {"100 °C": "24%", "400 °C": "16%"}}, {"site": "O 73 (InMg3)", "hydrogen": [{"nearest_O_Å": 1.004, "next_O_Å": 1.62, "between_those_O_Å": 2.61, "nearest_O's_metals": "Mg at 1.99 Å (5 O), In at 2.18 Å (5 O), Mg at 2.26 Å (5 O)", "Bader_charge_e": 0.6}], "film's_change": {"furthest_move": "Mg by 1.12 Å", "move_over_0.5_Å": "1 Mg", "bonds_broken": "1 Mg–O", "bonds_made": "1 Mg–O"}, "over_the_lowest_eV": {"r²SCAN": 0.02, "HSE06": 0.05, "DD-PBE0": 0.06, "HISS": 0.11, "HSE06, relaxed": 0.0}, "share_of_the_defect's_time_in_r²SCAN": {"100 °C": "16%", "400 °C": "12%"}, "notes": ["Converging it again in HSE06 moved an atom by 0.6 Å, to the same structure as another site, so the two count once in relaxed HSE06."]}, {"site": "O 76 (In3Mg)", "hydrogen": [{"nearest_O_Å": 0.982, "next_O_Å": 2.05, "between_those_O_Å": 2.99, "nearest_O's_metals": "Mg at 2.09 Å (5 O), In at 2.13 Å (5 O), In at 2.36 Å (5 O)", "Bader_charge_e": 0.6}], "film's_change": {"furthest_move": "In by 0.76 Å", "move_over_0.5_Å": "1 In and 1 Mg", "bonds_broken": "1 In–O and 1 Mg–O", "bonds_made": "1 In–O and 1 Mg–O"}, "over_the_lowest_eV": {"r²SCAN": 0.02, "HSE06": 0.09, "DD-PBE0": 0.1, "HISS": 0.12, "HSE06, relaxed": 0.09}, "share_of_the_defect's_time_in_r²SCAN": {"100 °C": "30%", "400 °C": "27%"}}, {"site": "O 72 (InMg3)", "hydrogen": [{"nearest_O_Å": 0.975, "next_O_Å": 1.86, "between_those_O_Å": 2.77, "nearest_O's_metals": "Mg at 2.00 Å (5 O), Mg at 2.01 Å (5 O), In at 2.22 Å (6 O)", "Bader_charge_e": 0.58}], "film's_change": {"furthest_move": "O by 0.48 Å", "bonds_broken": "1 In–O and 1 Mg–O"}, "over_the_lowest_eV": {"r²SCAN": 0.07, "HSE06": 0.05, "DD-PBE0": 0.02, "HISS": 0.0, "HSE06, relaxed": 0.04}, "share_of_the_defect's_time_in_r²SCAN": {"100 °C": "1%", "400 °C": "2%"}}, {"site": "O 121 (InGaMg)", "hydrogen": [{"nearest_O_Å": 0.991, "next_O_Å": 1.63, "between_those_O_Å": 2.57, "nearest_O's_metals": "Ga at 1.98 Å (6 O), Mg at 2.29 Å (6 O), In at 2.29 Å (6 O)", "Bader_charge_e": 0.61}], "film's_change": {"furthest_move": "Ga by 1.61 Å", "move_over_0.5_Å": "1 Ga and 1 O", "bonds_broken": "1 Ga–O and 1 Mg–O", "bonds_made": "3 Ga–O and 1 Mg–O"}, "over_the_lowest_eV": {"r²SCAN": 0.08, "HSE06": 0.24, "DD-PBE0": 0.3, "HISS": 0.45, "HSE06, relaxed": 0.25}, "share_of_the_defect's_time_in_r²SCAN": {"100 °C": "26%", "400 °C": "38%"}}], "lowest_way_across_in_r²SCAN": {"steps": 14, "sites": "O 116 (InGaMg2), O 111 (In2Mg), O 85 (Ga2Mg2), O 98 (In2Mg2), O 89 (In2Mg2), O 78 (In2Mg), O 76 (In3Mg), O 116 (InGaMg2)"}, "limiting_steps": [{"step": "the proton moves to another O, with its O–H bond whole at the top", "top": "a saddle", "sites": ["In2Mg2", "In2Mg2"], "H_moves_Å": 1.48, "film's_change": {"furthest_move": "Mg by 0.79 Å", "move_over_0.5_Å": "2 Mg and 1 O", "bonds_broken": "1 Mg–O", "bonds_made": "1 Mg–O"}, "hydrogen": [{"nearest_O_Å": 0.999, "next_O_Å": 1.68, "between_those_O_Å": 2.48, "nearest_O's_metals": "Mg at 2.01 Å (6 O), In at 2.11 Å (5 O), In at 2.16 Å (5 O)", "Bader_charge_e": 0.61}], "atoms_within_3.5_Å_of_the_moving_H_xyz": "H 0.00 0.00 0.00; O 0.14 0.08 -0.99; O 0.43 0.95 1.31; Mg -0.01 2.02 -0.49; In 2.14 -0.73 -1.13; In -1.12 0.02 2.30; O -2.06 -1.25 0.91; O 2.03 -1.61 0.74; O -2.10 1.97 -0.61; In -0.64 -0.54 -2.85; Mg -1.34 -2.62 -0.53; In 2.10 -0.08 2.25; O -2.21 -1.42 -1.79; In -3.33 -0.06 -0.32; O 2.49 0.96 -2.20; O 1.11 -1.76 -2.81", "imaginary_wavenumber_cm⁻¹": 273, "over_the_lowest_site_eV": {"r²SCAN": 0.92, "HSE06": 0.89, "DD-PBE0": 0.86, "HISS": 0.84, "HSE06, relaxed": 0.9}, "prefactor_from_r²SCAN's_lowest_site_THz": {"100 °C": 0.75, "200 °C": 0.74, "300 °C": 0.73, "400 °C": 0.73}, "share_of_the_network's_resistance_in_r²SCAN": {"100 °C": "84%", "400 °C": "66%"}}, {"step": "the proton moves to another O", "top": "a saddle", "sites": ["In3Mg", "InGaMg2"], "H_moves_Å": 1.77, "film's_change": {"furthest_move": "O by 0.64 Å", "move_over_0.5_Å": "2 O, 1 In and 1 Mg", "bonds_broken": "1 In–O and 2 Mg–O", "bonds_made": "1 Mg–O"}, "hydrogen": [{"nearest_O_Å": 1.158, "next_O_Å": 1.3, "between_those_O_Å": 2.41, "nearest_O's_metals": "Ga at 1.90 Å (4 O), Mg at 2.08 Å (6 O), In at 2.18 Å (5 O)", "Bader_charge_e": 0.61}], "atoms_within_3.5_Å_of_the_moving_H_xyz": "H 0.00 0.00 0.00; O 1.09 0.25 0.31; O -1.01 -0.16 -0.81; In 1.22 -0.13 -1.83; Ga 0.73 2.01 0.91; O 1.19 -2.15 -1.23; In -0.64 -2.65 -0.51; O -1.06 2.36 1.09; In -2.62 1.08 -0.30; O -0.13 -0.20 2.86; Mg 2.02 -0.23 2.11; O -1.61 -2.48 1.28; O 1.26 2.93 -0.56; Mg -1.84 -0.63 -2.65; O -0.03 0.02 -3.45; In -1.85 1.12 2.74", "imaginary_wavenumber_cm⁻¹": 779, "over_the_lowest_site_eV": {"r²SCAN": 1.04, "HSE06": 1.08, "DD-PBE0": 1.12, "HISS": 1.19, "HSE06, relaxed": 1.09}, "prefactor_from_r²SCAN's_lowest_site_THz": {"100 °C": 320.0, "200 °C": 160.0, "300 °C": 110.0, "400 °C": 80.0}, "share_of_the_network's_resistance_in_r²SCAN": {"100 °C": "7%", "400 °C": "5%"}, "sets_the_barrier_in": ["r²SCAN", "HSE06", "DD-PBE0", "HISS", "HSE06, relaxed"]}, {"step": "the proton turns on its O", "top": "a saddle", "sites": ["Ga2Mg2"], "H_moves_Å": 1.4, "film's_change": {"furthest_move": "Mg by 0.56 Å", "move_over_0.5_Å": "1 Mg", "bonds_made": "1 Mg–O"}, "hydrogen": [{"nearest_O_Å": 0.97, "next_O_Å": 2.19, "between_those_O_Å": 2.8, "nearest_O's_metals": "Ga at 1.91 Å (4 O), Ga at 1.91 Å (4 O)", "Bader_charge_e": 0.62}], "atoms_within_3.5_Å_of_the_moving_H_xyz": "H 0.00 0.00 0.00; O 0.28 -0.57 -0.74; O -0.24 -0.88 1.99; O -1.76 1.43 0.05; Ga -1.25 -0.76 -1.87; O 1.27 1.81 0.89; Ga 2.09 -0.21 -1.22; In -0.57 1.73 1.75; Mg 1.78 -1.53 1.36; O 2.05 1.51 -1.86; O 3.13 -0.35 0.29; O -1.12 0.74 -2.93; O -3.01 -0.55 -1.34; O 1.39 -3.07 0.02; Ga -1.97 -1.78 2.16", "imaginary_wavenumber_cm⁻¹": 325, "over_the_lowest_site_eV": {"r²SCAN": 0.95, "HSE06": 1.0, "DD-PBE0": 1.01, "HISS": 1.05, "HSE06, relaxed": 0.99}, "prefactor_from_r²SCAN's_lowest_site_THz": {"100 °C": 46.0, "200 °C": 46.0, "300 °C": 47.0, "400 °C": 48.0}, "share_of_the_network's_resistance_in_r²SCAN": {"100 °C": "3%", "400 °C": "2%"}}], "long-range_barrier_eV": {"r²SCAN": 1.03, "HSE06": 1.08, "DD-PBE0": 1.11, "HISS": 1.19, "HSE06, relaxed": 1.09}, "its_range_across_methods": {"eV": 0.16, "percent_of_their_mean": 14}, "that_barrier_plus_the_lowest_site's_formation_energy_eV": {"r²SCAN": 0.46, "HSE06": 0.61, "DD-PBE0": 1.1, "HISS": 1.01, "HSE06, relaxed": 0.64}, "level_(+1/−1)_between_the_lowest_forms,_with_H⁻_alone_at_−1,_from_the_conduction_edge_eV": {"r²SCAN": 0.59, "HSE06": 0.49, "DD-PBE0": 0.01, "HISS": 0.16, "HSE06, relaxed": 0.46}, "that_level_with_the_lower_of_H⁻_and_a_hydroxyl_beside_two_trapped_electrons_eV": {"r²SCAN": 0.27, "HSE06": 0.17, "DD-PBE0": -0.3, "HISS": -0.11, "HSE06, relaxed": 0.12}, "methods_agree_on_that_one's_sign": false, "diffusivity": {"100 °C": {"log10_of_D_in_cm²/s": {"r²SCAN": -15.5, "HSE06": -15.1, "DD-PBE0": -15.3, "HISS": -16.1, "HSE06, relaxed": -15.0}, "range_in_decades": 1.0, "log10_of_D_at_the_edge": {"r²SCAN": -15.5, "HSE06": -15.1, "DD-PBE0": -23.0, "HISS": -18.3, "HSE06, relaxed": -15.0}, "proton's_over_deuteron's_in_r²SCAN": 1.6}, "200 °C": {"log10_of_D_in_cm²/s": {"r²SCAN": -13.0, "HSE06": -12.5, "DD-PBE0": -12.5, "HISS": -13.1}, "range_in_decades": 0.7, "log10_of_D_at_the_edge": {"r²SCAN": -13.0, "HSE06": -12.5, "DD-PBE0": -18.6, "HISS": -14.7}, "proton's_over_deuteron's_in_r²SCAN": 1.4}, "300 °C": {"log10_of_D_in_cm²/s": {"r²SCAN": -11.3, "HSE06": -10.8, "DD-PBE0": -10.8, "HISS": -11.2, "HSE06, relaxed": -10.8}, "range_in_decades": 0.5, "log10_of_D_at_the_edge": {"r²SCAN": -11.3, "HSE06": -10.8, "HSE06, relaxed": -10.8}, "proton's_over_deuteron's_in_r²SCAN": 1.4}, "400 °C": {"log10_of_D_in_cm²/s": {"r²SCAN": -10.1, "HSE06": -9.7, "DD-PBE0": -9.6, "HISS": -9.9, "HSE06, relaxed": -9.6}, "range_in_decades": 0.5, "log10_of_D_at_the_edge": {"r²SCAN": -10.1, "HSE06": -9.7, "DD-PBE0": -13.6, "HISS": -10.8, "HSE06, relaxed": -9.6}, "proton's_over_deuteron's_in_r²SCAN": 1.4}}, "Arrhenius_fit_of_D": {"activation_energy_eV": {"r²SCAN": 0.91, "HSE06": 0.91, "DD-PBE0": 0.94, "HISS": 1.04, "HSE06, relaxed": 0.91}, "log10_of_D0_in_cm²/s": {"r²SCAN": -3.3, "HSE06": -2.9, "DD-PBE0": -2.5, "HISS": -2.1, "HSE06, relaxed": -2.8}}, "notes": ["The defect was undone at 72 minima of charge +1, and the film gained under 0.05 eV at each."], "run_times": ["rough r²SCAN relaxations of a search, in our DFT code, 78 runs (154 atoms): 27 to 357 s each on 4 vCPUs (AMD EPYC, Intel Xeon).", "rough r²SCAN searches for saddles, from guesses or nudged elastic bands, with their descents, in our DFT code, 368 runs (155 atoms): 102 to 4,227 s each on 4 vCPUs (AMD EPYC, Intel Xeon).", "rough r²SCAN nudged elastic bands with twice the images, and their saddles and descents, in our DFT code (155 atoms): 1,569 s on 8 vCPUs (Intel Xeon).", "r²SCAN relaxation and single point, in our DFT code, 6 runs (155 atoms): 189 to 619 s each on 8 vCPUs (AMD EPYC, Intel Xeon).", "single points in HSE06, DD-PBE0, HISS, with the search for lower states, in our DFT code, 21 runs (155 atoms): 36 to 62 s each on one H100.", "HSE06 relaxation and single point, in our DFT code, 6 runs (155 atoms): 21 to 26 s each on one H100.", "the whole cell's rough r²SCAN force constants, by finite differences, in our DFT code, 5 runs (155 atoms): 1,818 to 3,438 s each on 16 vCPUs (AMD EPYC, Intel Xeon).", "the whole cell's rough r²SCAN force constants, by finite differences, in our DFT code, 16 runs (155 atoms): 120 to 185 s each on one H100.", "r²SCAN saddle search and single point, in our DFT code, 15 runs (155 atoms): 154 to 580 s each on 8 vCPUs (AMD EPYC, Intel Xeon).", "HSE06 saddle search and single point, in our DFT code, 14 runs (155 atoms): 24 to 35 s each on one H100.", "HSE06 saddle search and single point, in our DFT code (155 atoms): 657 s on 16 vCPUs (Intel Xeon).", "the molecule H₂ in each method, in our DFT code (2 atoms): 104 s on 8 vCPUs (AMD EPYC)."]}